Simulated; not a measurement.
{"formula": "NbIr3", "space_group": "Pm-3m", "property": "lattice thermal conductivity", "of": {"temperature_K": 600}, "method": {"name": "the phonons' Boltzmann equation with three-phonon, four-phonon and isotope scattering but none by electrons, and wave-like tunnelling between branches, on forces from r²SCAN", "program": "The DFT code, phono3py 4.13 and FourPhonon 1.3, with our own scripts for the force constants", "known_error": "In our test on six metals, against the lattice's part in published calculations that have the electrons' scattering, three came within 15% and three were about 2 to 4 times too high, and four carbides and nitrides that we checked for their high values were 4 to 9 times too high."}, "notes": ["The conductivity is a mean over directions, for the perfect lattice as it is at 0 K, whether or not that survives to this temperature.", "The force constants were fitted to the forces in 72 randomly displaced supercells, without the long-range forces of Born charges, which need a gap.", "In r²SCAN the crystal has no gap, or one of under 0.1 eV. Heat that electrons carry, which is most of a good metal's, is left out, and so is their scattering of phonons. In our test, InAs, InSb and black phosphorus, whose calculated gaps are under 0.1 eV, came within 13% of their measured conductivities. Cu, TiC and θ-TaN came within 15% of the lattice's part in published calculations that have that scattering, but W was 4 times as high. Al was about 2 to 3.5 times as high as published even without it.", "The strongest bonds set the cubic forces' share, which says little of a loosely held atom.", "The carriers' medians are weighted by the heat that each mode carries, and that of the free path needn't be the product of the other two. These medians follow whichever modes still carry the heat, so more scattering can raise them.", "Branches are counted from the lowest at each wavevector.", "The phonons' mesh has 3,375 wavevectors, and a listed mode's share of the heat is that of all its equivalent wavevectors together. The modes nearest Γ also stand for the longer waves that the mesh misses, so their shares, and those of the lowest frequencies, depend on the mesh. The four-phonon rates are sampled at random, so the lifetime and share of a mode that is scattered mostly that way can be far off.", "Tunnelling between branches is in the conductivity, and is left out of the shares of the heat and of the medians. Tunnelling isn't calculated again for any figure in grains, with one isotope or without four-phonon scattering.", "The grains' walls are taken to scatter every phonon.", "The heat capacity and the diffusivity too are the vibrations' alone.", "The supercells' electrons are smeared by 0.2 eV, which weakens any anomaly that comes from the Fermi surface.", "Wavevectors q are in the reciprocal axes of the conventional cell.", "The values leave out spin–orbit coupling.", "The remaining notes are on the crystal's structure and ground state.", "A real form can lie above another if it is made at high pressure or temperature. DFT can also misrank two forms, as r²SCAN puts rutile above anatase, and hcp Co above bcc."], "caution": "Some of these results are doubtful; see the notes after them.", "values": {"conductivity_W_per_m_K": 13, "isotopically_pure_conductivity_W_per_m_K": 13, "conductivity_in_100_nm_grains_W_per_m_K": 10, "lattice_thermal_diffusivity_mm2_per_s": 4.6, "isochoric_heat_capacity_MJ_per_m3_K": 2.76, "heat_carriers": {"median_free_path_nm": 18, "median_speed_km_per_s": 2.0, "median_lifetime_ps": 9.9, "percent_of_heat_capacity_that_carries_half_the_heat": 8.6}, "frequency_below_which_heat_is_carried_cm-1": {"50%": 119, "90%": 164}, "percent_of_heat_by_frequency_cm-1": {"0 to 40": 7, "40 to 60": 5, "60 to 80": 7, "80 to 100": 12, "100 to 120": 20, "120 to 140": 22, "140 to 160": 15, "160 to 180": 4, "180 to 200": 4, "over 200": 3}, "percent_of_heat_by_branch": {"1": 16, "2": 19, "3": 27, "4": 7, "5": 5, "6": 7, "7 to 12": 19}, "modes_that_carry_the_most_heat": [{"branch": 3, "at": "q = (1/15, 0, 0)", "equivalent_wavevectors": 6, "frequency_cm-1": 30, "speed_km_per_s": 5.2, "lifetime_ps": 63, "percent_of_heat": 3.2}, {"branch": 3, "at": "q = (1/5, 2/15, 1/15)", "equivalent_wavevectors": 48, "frequency_cm-1": 110, "speed_km_per_s": 4.0, "lifetime_ps": 17, "percent_of_heat": 2.5}, {"branch": 1, "at": "q = (1/15, 1/15, 0)", "equivalent_wavevectors": 12, "frequency_cm-1": 24, "speed_km_per_s": 2.9, "lifetime_ps": 53, "percent_of_heat": 1.4}, {"branch": 3, "at": "q = (2/15, 1/15, 1/15)", "equivalent_wavevectors": 24, "frequency_cm-1": 77, "speed_km_per_s": 5.1, "lifetime_ps": 9.1, "percent_of_heat": 1.2}, {"branch": 3, "at": "q = (2/15, 2/15, 1/15)", "equivalent_wavevectors": 24, "frequency_cm-1": 93, "speed_km_per_s": 4.7, "lifetime_ps": 12, "percent_of_heat": 1.2}, {"branch": 3, "at": "q = (4/15, 2/15, 1/15)", "equivalent_wavevectors": 48, "frequency_cm-1": 126, "speed_km_per_s": 3.0, "lifetime_ps": 14, "percent_of_heat": 1.2}, {"branch": 3, "at": "q = (4/15, 1/15, 0)", "equivalent_wavevectors": 24, "frequency_cm-1": 115, "speed_km_per_s": 3.8, "lifetime_ps": 18, "percent_of_heat": 1.1}, {"branch": 3, "at": "q = (1/5, 2/15, 2/15)", "equivalent_wavevectors": 24, "frequency_cm-1": 121, "speed_km_per_s": 3.7, "lifetime_ps": 18, "percent_of_heat": 1.1}], "heat_capacity_weighted_anharmonic_linewidth_percent_of_frequency": 0.62, "cubic_forces_at_classical_thermal_displacements_percent_of_harmonic": 18, "four_phonon_percent_of_heat_carrying_phonons_scattering": 32, "tunnelling_percent_of_conductivity": 1}, "structure": {"cell": {"a": 3.899}, "sites": [["Nb", "1a", 0, 0, 0], ["Ir", "3c", 0, 0.5, 0.5]], "relaxed_in": "r²SCAN", "starting_structure": "a measured one from the Crystallography Open Database"}, "ground_state": {"method": "r²SCAN", "program": "dft", "energy_above_hull_meV_per_atom": 9, "magnetic_order": "none"}, "notes_on_the_results": {"notes": ["Its phonons live so long that scattering by electrons, which is left out, may well dominate. So the conductivity may be several times too high, and fall too fast with temperature.", "The conductivity would be 86% higher without four-phonon scattering, and 5% lower in the relaxation-time approximation. The rise without four-phonon scattering is more than those collisions' share suggests, partly since it rests on modes with little other scattering, which are sampled coarsely.", "Our own correction for the longest sound waves, which phono3py's mesh samples poorly, gives 3% of the conductivity.", "A separate calculation of its harmonic spectrum, by frozen waves, found no imaginary mode at its own wavevectors.", "The remaining notes are on the crystal's structure and ground state.", "The crystal lies 9 meV per atom above another structure of this formula, one built by analogy with a form of NbRh₃, in space group P6_3/mmc."]}, "run_times": {"this_property": ["Drawing of randomly displaced supercells: 1 s on 4 vCPUs (AMD EPYC).", "r²SCAN single point, 70 runs: from 9 s (20 atoms, 60 k-points) to 87 s (32 atoms, 80 k-points) on 16 vCPUs, summing to 27 min.", "r²SCAN single point, 6 runs (16 atoms): from 47 s to 59 s (both of those: 75 k-points) on 4 vCPUs (AMD EPYC), summing to 5.4 min.", "phono3py and FourPhonon, phonon Boltzmann transport with three-phonon scattering and randomly sampled four-phonon processes, after a fit of force constants to given forces (4 atoms, 3,375 three-phonon q-points): 77 s on 16 vCPUs (AMD EPYC).", "Together these used 8.0 vCPU-hours."]}}